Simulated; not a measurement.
{"material": "amorphous SiO₂/largely crystalline HfO₂ with an oxide layer of 50% Ba and 50% In, at 3.6×10¹⁴ cations/cm²", "family": "thinner and thicker dipole layers between amorphous silica and largely crystalline hafnia", "design": {"dopant": "Ba", "codopant": "In", "share": 50, "cations": 4}, "added_cations_1e14_per_cm2": {"Ba": 1.81, "In": 1.81}, "method": "Learned potentials made this structure. NEP89 quenched the two films, and PET-MAD relaxed them, and then, with every mass set to 25 u, melted the middle of the stack at 5000 K, held it at 3200 K for 4.5 ps, cooled it to 1400 K in 9 ps and then to 100 K, and relaxed it. r²SCAN at 500 eV (PAW, Γ point, dipole correction) then relaxed it for up to 12 steps, towards 0.12 eV/Å. Atoms tagged 0 stayed where the potentials put them, and those tagged 2 moved as one body. The undoped stacks' and crystalline oxides' values were calculated beforehand in the DFT code, with the same PAW files. A threshold shift is the vacuum step of a blank, which is the same stack with a layer of HfO₂, less this stack's. The blank's layer has as many cations as this one. What HSE06 adds to the blank is taken from a blank with eight. No cell was tested for whether bonds still join the silica to the hafnia.", "check_against_measurements": "At this dose the method failed its check. With La, Al and Y, mean shifts from the blank were 0.165 V off, where predicting no shift gives 0.166, though the three came out in the measured order. From the stack with no layer, which wasn't the check's zero, they were 0.05 V off. The measured values were interpolated or scaled from other doses, and the other elements and quantities are unchecked at this one. No measured shift was compared for Ba. No measured shift was compared for In.", "limits": "There is no silicon channel, gate metal or fixed charge, and the layer was put at the interface by hand. The potentials have no explicit long-range electrostatics. PET-MAD's energies favour large dipoles more than r²SCAN's do, so it probably exaggerates differences between layers. The slab's free faces can set its gap. The melt's height is fixed by an assumed volume for each oxide, which the added thickness mostly repeats.", "note": "This is one small glass. Its step scatters from glass to glass by 0.6 to 1.2 V, depending on the layer, so only the mean of many is a prediction. A state's shares are as the DFT code divides it among the atoms, and another division would give other shares.", "zero_of_the_shifts": "The blank only adds HfO₂ to HfO₂, which should shift nothing, yet its vacuum step lies 0.21 ± 0.05 V from that of the stack with no layer, for an unknown cause. So the zero of these shifts is unsure by about that much, and those from the blank were mostly more negative than the measured ones.", "threshold_shift_of_all_cells_V": {"mean": -0.468, "standard_error": 0.082, "cells": 128, "mean_from_the_stack_with_no_layer": -0.255}, "r2SCAN": {"vacuum_step_hafnia_less_silica_eV": -1.086, "slab_gap_eV": 4.054, "highest_filled_state_shares": {"Si": 0.01, "O": 0.95, "Hf": 0.04, "Ba": 0.0, "In": 0.0}, "lowest_empty_state_shares": {"Si": 0.07, "O": 0.58, "Hf": 0.05, "Ba": 0.01, "In": 0.29}, "threshold_shift_V": -0.095, "largest_force_left_eV_per_angstrom": 0.081, "dopants": {"Ba": {"effective_coordination_number": 5.38, "oxygen_bond_angstrom": 2.72, "share_of_its_oxygens_on_Si": 0.64, "share_of_its_oxygens_on_Hf": 0.82}, "In": {"effective_coordination_number": 3.73, "oxygen_bond_angstrom": 2.061, "share_of_its_oxygens_on_Si": 0.5, "share_of_its_oxygens_on_Hf": 0.62}}, "Si_O_Si_bridges": 42, "oxygens_on_one_Si": 14, "O_O_bonds": 0}, "structure_from_the_learned_potentials": {"cell_angstrom": [10.5, 10.5, 28.0], "elements": "Si Si O O O Si O Si Si O O Si O O Si O O O O O O Si O O Si Si Si Si O O O Si O O O O Si O Si O O O O O Si O O O Si O O Si O Si O O Si O O O Si O Si O O O O O Si O Si O O O O Hf O Hf O Hf O O Hf O Hf Hf O O Hf O O O Hf O Hf O Hf O O O Hf O Hf O Hf Hf O Hf O O O O O O O O O O O O Hf O O O O Hf Hf O O Hf O O O Hf Hf Hf O Hf O O Hf O O O O O Ba In O O Ba O In", "tags": "011011000100011110110110101111011001110111111100100100111010000011000100212111112222122221121212211111221112212111212121221212121222212221112211111111111", "positions_angstrom": [[5.265, 9.789, 6.272], [7.455, 5.844, 9.283], [1.286, 5.859, 13.515], [4.364, 3.748, 6.677], [8.55, 5.46, 10.408], [1.787, 5.914, 12.006], [2.082, 4.79, 7.327], [4.171, 7.804, 8.285], [0.012, 1.104, 6.999], [3.394, 9.76, 12.078], [4.382, 6.175, 8.005], [0.307, 8.926, 6.007], [2.952, 1.602, 7.482], [9.197, 1.845, 12.908], [9.342, 8.554, 11.479], [3.587, 2.037, 12.004], [7.935, 7.912, 12.016], [5.263, 8.869, 7.649], [10.06, 3.811, 11.584], [10.407, 10.323, 14.09], [6.665, 4.502, 8.798], [3.798, 8.28, 11.419], [1.791, 2.928, 9.225], [0.81, 10.486, 6.111], [10.227, 0.607, 12.698], [8.231, 9.89, 6.244], [0.225, 8.695, 14.216], [6.577, 8.16, 11.117], [2.643, 4.578, 11.646], [9.256, 10.229, 11.657], [0.596, 0.721, 8.497], [3.94, 3.676, 11.877], [10.246, 3.715, 14.315], [3.448, 6.298, 5.636], [4.139, 8.991, 5.346], [6.558, 9.69, 10.666], [2.733, 0.705, 11.6], [5.3, 8.38, 15.199], [2.056, 1.378, 8.815], [2.717, 7.235, 11.912], [9.43, 8.268, 9.874], [1.73, 8.53, 14.857], [6.524, 7.029, 9.93], [7.228, 2.457, 10.476], [10.059, 4.89, 10.367], [1.186, 0.882, 12.062], [1.498, 8.148, 5.216], [10.365, 4.466, 8.804], [9.284, 3.538, 13.001], [6.758, 9.815, 5.586], [2.825, 8.132, 7.427], [6.096, 3.269, 9.704], [8.307, 6.558, 8.097], [2.994, 7.885, 5.819], [3.912, 8.223, 9.819], [2.779, 0.566, 9.989], [5.6, 3.394, 17.595], [8.932, 0.849, 6.636], [10.499, 8.226, 12.596], [9.318, 9.075, 5.318], [3.603, 5.219, 6.897], [0.397, 2.699, 6.888], [4.455, 2.186, 7.283], [5.073, 0.924, 6.446], [4.979, 3.925, 10.688], [0.65, 6.005, 10.84], [5.297, 2.321, 8.682], [10.45, 8.149, 7.426], [1.056, 3.74, 7.997], [5.249, 7.859, 12.052], [9.045, 8.014, 8.255], [8.076, 9.159, 7.677], [2.106, 5.574, 22.724], [2.116, 9.579, 19.132], [9.101, 5.574, 22.721], [8.922, 8.394, 17.035], [7.232, 7.189, 16.842], [3.964, 5.882, 18.689], [1.839, 1.416, 18.065], [7.49, 0.507, 18.665], [9.094, 2.765, 22.78], [2.1, 0.324, 22.73], [0.352, 1.616, 22.358], [0.356, 0.362, 20.774], [4.839, 2.175, 14.29], [9.108, 9.453, 21.261], [9.106, 0.325, 22.732], [0.351, 3.088, 20.972], [3.853, 6.864, 22.356], [5.623, 2.789, 15.946], [9.074, 4.53, 19.149], [5.603, 8.014, 22.783], [0.347, 5.509, 18.544], [5.599, 0.323, 22.717], [1.052, 4.906, 15.237], [7.361, 0.357, 20.774], [2.104, 4.201, 21.253], [9.278, 6.87, 18.296], [0.498, 4.006, 17.115], [9.558, 8.061, 15.139], [7.414, 5.756, 18.564], [5.692, 7.004, 18.831], [9.098, 4.199, 21.254], [7.339, 5.61, 20.774], [2.04, 8.115, 17.358], [3.687, 0.393, 18.613], [6.89, 4.543, 17.08], [5.596, 4.204, 21.257], [2.106, 2.766, 22.781], [0.316, 9.321, 17.211], [2.103, 8.016, 22.782], [4.244, 2.231, 18.052], [3.405, 0.902, 14.565], [5.537, 9.899, 18.959], [7.358, 8.334, 20.971], [9.273, 1.362, 18.067], [5.598, 5.572, 22.735], [4.207, 4.494, 17.245], [3.841, 0.355, 20.769], [2.516, 3.668, 15.437], [5.604, 9.445, 21.253], [5.596, 2.764, 22.781], [2.028, 6.879, 18.912], [3.854, 8.33, 20.964], [9.049, 9.55, 19.148], [3.848, 1.614, 22.35], [2.498, 3.222, 17.396], [3.85, 3.078, 20.956], [5.633, 4.367, 19.155], [7.352, 6.863, 22.358], [0.356, 8.334, 20.961], [0.358, 5.611, 20.769], [7.346, 3.084, 20.962], [0.272, 0.238, 18.646], [0.356, 6.868, 22.352], [2.105, 9.452, 21.255], [3.857, 5.607, 20.772], [5.592, 8.414, 17.22], [7.363, 9.76, 17.057], [3.851, 7.196, 17.106], [7.349, 1.618, 22.352], [9.108, 8.014, 22.784], [2.192, 4.362, 19.078], [4.632, 3.958, 13.303], [7.892, 4.155, 13.413], [3.646, 9.683, 17.006], [8.445, 2.673, 16.038], [3.639, 9.448, 14.763], [6.267, 1.178, 13.445], [0.978, 6.463, 16.644], [6.27, 5.849, 14.548], [6.692, 2.182, 18.136], [7.195, 0.856, 11.691]]}, "structure_after_r2SCAN": {"cell_angstrom": [10.5, 10.5, 28.0], "elements": "Si Si O O O Si O Si Si O O Si O O Si O O O O O O Si O O Si Si Si Si O O O Si O O O O Si O Si O O O O O Si O O O Si O O Si O Si O O Si O O O Si O Si O O O O O Si O Si O O O O Hf O Hf O Hf O O Hf O Hf Hf O O Hf O O O Hf O Hf O Hf O O O Hf O Hf O Hf Hf O Hf O O O O O O O O O O O O Hf O O O O Hf Hf O O Hf O O O Hf Hf Hf O Hf O O Hf O O O O O Ba In O O Ba O In", "tags": "011011000100011110110110101111011001110111111100100100111010000011000100212111112222122221121212211111221112212111212121221212121222212221112211111111111", "positions_angstrom": [[5.265, 9.789, 6.272], [7.474, 5.825, 9.278], [1.46, 5.483, 13.44], [4.364, 3.748, 6.677], [8.562, 5.428, 10.414], [1.88, 5.756, 11.933], [2.082, 4.79, 7.327], [4.171, 7.804, 8.285], [0.012, 1.104, 6.999], [3.348, 9.658, 12.003], [4.382, 6.175, 8.005], [0.307, 8.926, 6.007], [2.952, 1.602, 7.482], [9.167, 1.637, 12.859], [9.322, 8.405, 11.452], [3.513, 1.964, 12.0], [7.902, 7.806, 11.992], [5.263, 8.869, 7.649], [10.052, 3.63, 11.482], [10.362, 10.066, 14.055], [6.665, 4.502, 8.798], [3.778, 8.196, 11.396], [1.791, 2.925, 9.218], [0.81, 10.486, 6.111], [10.209, 0.396, 12.679], [8.231, 9.89, 6.244], [0.167, 8.416, 14.147], [6.56, 8.107, 11.092], [2.815, 4.54, 11.394], [9.259, 10.061, 11.616], [0.596, 0.721, 8.497], [4.005, 3.572, 11.848], [10.026, 3.59, 14.208], [3.448, 6.298, 5.636], [4.139, 8.991, 5.346], [6.567, 9.617, 10.609], [2.694, 0.607, 11.591], [5.232, 7.928, 15.048], [2.056, 1.378, 8.815], [2.718, 7.142, 11.922], [9.44, 8.173, 9.853], [1.66, 8.172, 14.758], [6.501, 6.968, 9.919], [7.406, 2.318, 10.261], [10.053, 4.81, 10.365], [1.15, 0.752, 12.06], [1.498, 8.148, 5.216], [10.365, 4.466, 8.804], [9.188, 3.33, 12.835], [6.758, 9.815, 5.586], [2.825, 8.132, 7.427], [6.216, 3.196, 9.665], [8.307, 6.558, 8.097], [2.994, 7.885, 5.819], [3.884, 8.182, 9.805], [2.765, 0.544, 9.975], [5.521, 2.793, 17.421], [8.932, 0.849, 6.636], [10.488, 8.007, 12.52], [9.318, 9.075, 5.318], [3.603, 5.219, 6.897], [0.397, 2.699, 6.888], [4.455, 2.186, 7.283], [5.073, 0.924, 6.446], [5.2, 3.73, 10.808], [0.668, 5.879, 10.861], [5.297, 2.321, 8.682], [10.45, 8.149, 7.426], [1.056, 3.74, 7.997], [5.234, 7.801, 12.019], [9.045, 8.014, 8.255], [8.076, 9.159, 7.677], [2.035, 4.89, 22.509], [2.052, 8.949, 18.926], [9.03, 4.89, 22.506], [8.855, 7.834, 16.902], [7.17, 6.617, 16.664], [3.883, 5.269, 18.493], [1.778, 0.801, 17.877], [7.42, -0.091, 18.465], [9.024, 2.081, 22.565], [2.029, -0.36, 22.515], [0.282, 0.932, 22.143], [0.285, -0.322, 20.56], [4.603, 1.911, 14.163], [9.037, 8.769, 21.046], [9.035, -0.359, 22.517], [0.281, 2.404, 20.757], [3.782, 6.18, 22.142], [5.533, 2.184, 15.811], [9.016, 3.882, 18.926], [5.532, 7.33, 22.569], [0.278, 4.888, 18.347], [5.528, -0.361, 22.502], [1.077, 4.429, 15.065], [7.29, -0.327, 20.559], [2.033, 3.517, 21.038], [9.21, 6.238, 18.096], [0.487, 3.439, 16.888], [9.466, 7.716, 14.968], [7.357, 5.14, 18.364], [5.623, 6.369, 18.65], [9.028, 3.515, 21.04], [7.268, 4.926, 20.56], [1.99, 7.545, 17.184], [3.621, -0.202, 18.44], [6.81, 3.951, 16.889], [5.525, 3.52, 21.042], [2.035, 2.082, 22.566], [0.258, 8.731, 17.045], [2.033, 7.332, 22.568], [4.171, 1.624, 17.886], [3.284, 0.491, 14.385], [5.467, 9.264, 18.758], [7.287, 7.65, 20.757], [9.201, 0.736, 17.845], [5.528, 4.888, 22.52], [4.103, 3.89, 17.054], [3.77, -0.329, 20.554], [2.463, 3.037, 15.191], [5.533, 8.761, 21.038], [5.525, 2.08, 22.566], [1.961, 6.25, 18.714], [3.784, 7.646, 20.749], [8.976, 8.914, 18.924], [3.777, 0.93, 22.136], [2.427, 2.597, 17.183], [3.78, 2.394, 20.741], [5.552, 3.726, 18.95], [7.282, 6.179, 22.144], [0.285, 7.65, 20.747], [0.287, 4.927, 20.555], [7.275, 2.4, 20.747], [0.211, -0.357, 18.449], [0.285, 6.184, 22.138], [2.034, 8.768, 21.04], [3.787, 4.923, 20.558], [5.53, 7.824, 17.065], [7.29, 9.18, 16.863], [3.789, 6.616, 16.926], [7.278, 0.934, 22.138], [9.038, 7.33, 22.569], [2.111, 3.71, 18.877], [4.541, 3.833, 13.335], [7.739, 3.872, 13.051], [3.579, 9.121, 16.832], [8.336, 2.129, 15.846], [3.599, 9.058, 14.649], [6.087, 1.041, 13.243], [0.899, 5.928, 16.444], [6.355, 5.63, 14.236], [6.624, 1.576, 17.952], [7.189, 0.81, 11.589]]}, "run_times": ["melt and quench of 2 cells with the learned potential PET-MAD, 64 runs (153 atoms): 2,117 to 4,718 s each on 4 vCPUs (AMD EPYC, Intel Xeon).", "r²SCAN relaxation, 128 runs (153 atoms): 93 to 873 s each on 16 vCPUs (AMD EPYC, Intel Xeon).", "HSE06 single point, 4 runs (153 atoms): 339 to 853 s each on 16 vCPUs (AMD EPYC, Intel Xeon)."]}